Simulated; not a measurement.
{"formula": "La2Si2O7", "space_group": "P1", "property": "point defect", "of": {"defect": "La vacancy", "site": ["La", "1a", 0.0624, 0.5271, 0.481]}, "method": {"name": "r²SCAN supercell at one k-point, searched from several starting structures in PBEsol, corrected for its size, and set against HSE06's band edges", "program": "VASP 6.6.1, with our DFT code for the band edges and the permittivity, and pydefect 0.10.1 for the correction", "known_error": "This sort of defect wasn't checked systematically, but donors' levels deeper than 0.1 eV were 0.4 eV from measured ones on average, and anion vacancies' 0.6 eV, and localised holes were up to 0.8 eV too deep; formation energies were 0.5 eV off for Schottky and Frenkel pairs, nearly all in halides, and a like calculation of neutral oxygen vacancies was 0.8 eV off."}, "notes": ["The remaining notes are on the crystal's structure and ground state.", "The gap in r²SCAN is typically 20 to 30% too narrow, by our tests."], "caution": "Some of these results are doubtful; see the notes after them.", "values": {"host_band_gap_eV": 6.16, "stable_charges": null, "transition_levels": [{"charges": "+1/0", "above_valence_band_eV": 0.99, "below_conduction_band_eV": 5.17}, {"charges": "0/-1", "above_valence_band_eV": null, "below_conduction_band_eV": null}, {"charges": "-1/-2", "above_valence_band_eV": null, "below_conduction_band_eV": null}, {"charges": "-2/-3", "above_valence_band_eV": 1.96, "below_conduction_band_eV": 4.2, "kind": "hole localised at the defect"}], "formation_energy_with_fermi_level_at_valence_band_top_eV": {"+1": 4.16, "0": 5.15, "-1": null, "-2": 8.11, "-3": 10.07}, "formation_energy_with_fermi_level_in_mid_gap_eV": 0.83, "growth_for_these_energies": {"favours_the_defect": "most", "chemical_potentials_from_elements_at_0_K_eV": {"La": -8.38}, "in_equilibrium_with": ["O₂ gas at 1000 K and 1 bar", "solid SiO₂ from the Materials Project"]}, "opposite_growth": {"chemical_potentials_from_elements_at_0_K_eV": {"La": -2.71}, "in_equilibrium_with": ["elemental Si", "solid La₂SiO₅ from the Materials Project"], "adds_to_formation_energy_eV": 5.67}, "unpaired_electrons": {"+1": 0, "0": 1, "-1": 0, "-2": 1, "-3": 0}, "capture_of_a_carrier": {"charge_before": -2, "captures": "electron", "zero_phonon_line_eV": 4.2, "relaxation_energy_eV": 1.52, "mean_phonon_energy_meV": 66, "huang_rhys_factor": 23.1, "classical_barrier_to_nonradiative_capture_eV": 1.18, "emission_peak_if_radiative_eV": 2.68, "emission_width_at_300_K_eV": 0.81}}, "structure": {"cell": {"a": 6.768, "b": 6.952, "c": 6.988, "alpha": 63.68, "beta": 88.03, "gamma": 88.82}, "sites": [["La", "1a", 0, 0, 0], ["La", "1a", 0.0624, 0.5271, 0.481], ["La", "1a", 0.3081, 0.003, 0.4921], ["La", "1a", 0.5745, 0.4412, 0.8538], ["Si", "1a", 0.1111, 0.4818, 0.9661], ["Si", "1a", 0.4614, 0.8725, 0.0539], ["Si", "1a", 0.5766, 0.4371, 0.3561], ["Si", "1a", 0.8082, 0.0183, 0.497], ["O", "1a", 0.0267, 0.6077, 0.0987], ["O", "1a", 0.2397, 0.6227, 0.7421], ["O", "1a", 0.2565, 0.2794, 0.0967], ["O", "1a", 0.3138, 0.9631, 0.857], ["O", "1a", 0.3205, 0.8202, 0.2652], ["O", "1a", 0.3667, 0.3552, 0.4779], ["O", "1a", 0.5556, 0.6257, 0.107], ["O", "1a", 0.6385, 0.0407, 0.01], ["O", "1a", 0.6437, 0.8488, 0.6441], ["O", "1a", 0.6755, 0.2317, 0.3233], ["O", "1a", 0.7085, 0.5079, 0.4982], ["O", "1a", 0.9316, 0.3906, 0.874], ["O", "1a", 0.9541, 0.9165, 0.3747], ["O", "1a", 0.9636, 0.1155, 0.6073]], "relaxed_in": "r²SCAN", "starting_structure": "a guess, made by putting other elements into another crystal's structure, and relaxing or resizing it with learned potentials"}, "ground_state": {"method": "r²SCAN", "program": "our DFT code", "energy_above_hull_meV_per_atom": 18, "magnetic_order": "none"}, "notes_on_the_results": {"notes": ["Charges from +3 to −3 were calculated, in a supercell of 66 atoms whose images lie 9.6 Å apart. There, at one mean-value k-point, away from Γ, VASP relaxed 71 defect structures with PBEsol, and then, with r²SCAN, the best at each charge that the defect held. A relaxation stops, often at its first step in the second functional, once it is predicted to gain under 4 meV more in the first or 8 meV in the second, and that gain is counted. One that runs out of steps may have up to 50 meV left. The size correction (after Kumagai and Oba) uses a static permittivity of 11.5 to 14.9 by axis. Of three sites it is on the one that is lowest at a charge of −3, by 0.76 and 1.25 eV in PBEsol. Its other charges were started only there, and on another site its levels may differ. Of the four sites that La has, only three were calculated.", "Aligned by the mean electrostatic potential, HSE06's valence-band top lies 0.78 eV below r²SCAN's, and its conduction-band bottom 0.36 eV above r²SCAN's, whose gap is 5.02 eV with the supercell's settings. Unless it is said below, a deep level stays put while those edges move, so its depth changes by that edge's shift.", "The charges' crossing (0/−3) lies 1.64 eV above the valence-band top. At the level (−2/−3) the hole is localised on a pair of O that were 2.78 Å apart. Its energy is taken from the orbital that it empties, in the distorted cell with that orbital filled, since r²SCAN would spread it out, and moves with the valence-band top from r²SCAN to HSE06.", "At a charge of −3, its 8 nearest O (at first 2.36 to 2.69 Å away) move by up to 0.3 Å outwards. At a charge of 0, with one unpaired electron and 66% of the atoms' spin on one O, one O atom nearby moves 1.5 Å towards the site, and then has 1 O at 1.37 Å. At a charge of +1, one O atom nearby moves 1.8 Å towards the site, and then has 2 O at 1.42 to 1.51 Å. At a charge of −2 the defect has the localised hole. It is shared by two O, which close from 2.78 to 2.25 Å and hold 47% and 39% of its orbital.", "At a charge of −1 it or the atoms near it can rearrange, but the best such structure that was found misses being stable by 0.41 eV where it comes nearest: one Si atom nearby moves 1.2 Å away from the site, and then has 4 O at 1.59 to 1.70 Å, and two O have formed a bond of 1.51 Å.", "At a charge of −2 the defect can capture an electron from the conduction-band bottom, which frees 4.20 eV. The atoms then move, by 3.5 amu^½ Å in mass-weighted distance, and give 1.52 eV to phonons, so the emission peaks at 2.68 eV. Of that relaxation, 0.35 eV is the correction for the cell's size, mostly for the ions' polarisation beyond it. The motion and its forces are only those within the cell. By the forces that set off that motion, the phonons' mean energy is 66 meV, and so the Huang–Rhys factor is 23. That makes the band 0.74 eV wide at half its height in the cold, and 0.81 eV at 300 K. The two states' parabolas cross 1.2 eV up, which is the classical barrier to capture without light. Any error in HSE06's gap passes into these energies. Stiff modes rule the phonons' mean energy, so the Huang–Rhys factor is a lower bound. In our tests in GaN, this method's emission peaks were 0.15 to 0.9 eV too low.", "At a charge of +3, +1 and −1 at least one starting structure didn't settle, or rearranged the whole cell, and is left out. At a charge of −1 or above, the vacancy's holes can bond the anions around it in many ways. So further starting structures brought those anions together, or moved one towards the empty site. The most promising new structures, if any, were also relaxed in r²SCAN, and count where it finds them clearly lower. A still lower one isn't ruled out. Much of the conduction-band bottom lies on La, whose 4f levels r²SCAN misplaces, so the defect's levels are less sure than usual.", "These further numbers aren't settled. A state at a charge of +2 isn't counted, since this method can't put a further, loosely held hole on the same footing as the trapped first one. If it is counted, then by r²SCAN's own states, at +3, +2, +1, 0, −1 and −3, without the trapped one, (+2/+1) lies 0.67 eV above the valence-band top.", "The closed shell at a charge of −1 came out unstable beside a stable open one, from whose structure it wasn't started. So a lower form or spin of it may have been missed, and its energy and levels aren't settled. By this method a hole also traps itself in the perfect crystal, by 1.00 eV, so no more than the rest of its depth binds it to the defect.", "These numbers aren't settled, and are only for information. The charges that came out stable are +1, 0, −2 and −3. With the Fermi level at the valence-band top, the formation energy came out at 7.04 eV at a charge of −1. Counted from the valence-band top, the runs put the level (0/−2) at 1.48 eV.", "O₂ is taken as no richer than at 1000 K and 1 bar, and all else is at 0 K. With the Fermi level less than 2.80 eV below the conduction-band bottom its energy is below zero, so it would form until it had pushed the Fermi level back.", "The size correction reaches 2.6 eV, so the energy at a charge of −3 is less sure. By this method, the last hole at a charge of +1 is bound hardly more deeply, if at all, than one that traps itself in the perfect crystal, which gains 1.00 eV with its self-interaction avoided. So it may belong or pass to the host, and that charge may not be stable. Only the nearest neighbours are listed, so longer bonds may be left out. HSE06 often makes so wide a gap too narrow, by a few tenths of an eV or, in the widest, by over 2 eV, so levels may lie further from one edge or both than is given, and one just inside the true gap may be missed. The edges' error also passes into the formation energies of charged states, and of those with a shallow or localised carrier.", "The remaining notes are on the crystal's structure and ground state.", "The crystal lies 18 meV per atom above another structure of this formula, in space group P4_1."]}, "run_times": {"this_property": ["Our DFT code, r²SCAN single point (22 atoms, 36 k-points): 34 s on 4 vCPUs (Intel Xeon).", "Our DFT code, HSE06 single point with band energies (22 atoms, 3×3×3 k-mesh, bands at 2 k-points): 97 s on 16 vCPUs (AMD EPYC).", "Our DFT code, r²SCAN single point with band energies (22 atoms, 72 k-points, bands at 4 k-points): 18 s on 16 vCPUs (Intel Xeon).", "Our DFT code, r²SCAN DFPT Γ-point phonons, permittivity and Born charges with their ground state (22 atoms, 36 k-points, further k-points of its own for the field's response): 75 s on 16 vCPUs (AMD EPYC).", "pydefect, finite-size charge corrections, 85 runs: 1 to 5 s each on 4 vCPUs, summing to 3.4 min.", "Its runs, timed or not, include those on the perfect crystal, and any on an element, but not those behind its hull of competing phases."]}}